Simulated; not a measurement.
{"formula": "Zr2MoO4(PO4)2", "space_group": "Pbcn", "property": "elastic stiffness", "method": {"name": "r²SCAN, from the stresses under strains of about 1% with the atoms relaxed, at 0 K", "program": "dft", "known_error": "In our tests of r²SCAN on semiconductors and insulators without moments, the bulk modulus was typically 6% from the measured one (167 crystals), and the shear modulus 4%, mostly too high (57)."}, "notes": ["The constants are the independent ones, in Voigt's notation, with x along a and y in the plane of a and b.", "The first three moduli are a polycrystal's, as Hill's means of Reuss's and Voigt's bounds, and they give the sound speeds and the Debye temperature. The hydrostatic bulk modulus is a single crystal's, in the limit of zero pressure. The minimum conductivity is Cahill's estimate of what vibrations alone would carry in the same solid fully disordered, at high temperature, and isn't the crystal's.", "An elastically stable crystal can still have unstable vibrations.", "The remaining notes are on the crystal's structure and ground state.", "In a wide-gap oxide of Ti, V, Nb, Ta, Mo or W, the gap in r²SCAN is typically 0 to 15% below the measured edge of absorption, by our tests."], "structure": {"cell": {"a": 12.383, "b": 9.231, "c": 9.392}, "sites": [["Zr", "8d", 0.1301, 0.2263, 0.0473], ["Mo", "4c", 0, 0.5377, 0.25], ["P", "8d", 0.1436, 0.1164, 0.3942], ["O", "8d", 0.0284, 0.1699, 0.4173], ["O", "8d", 0.0693, 0.3514, 0.8723], ["O", "8d", 0.0935, 0.4263, 0.1609], ["O", "8d", 0.1514, 0.0457, 0.9278], ["O", "8d", 0.1762, 0.141, 0.2382], ["O", "8d", 0.2202, 0.1992, 0.493]], "relaxed_in": "r²SCAN", "starting_structure": "a calculated one from the Materials Project"}, "values": {"bulk_modulus_GPa": 66.9, "shear_modulus_GPa": 35.9, "young_modulus_GPa": 91.3, "poisson_ratio": 0.27, "elastically_stable": true, "elastic_constants_GPa": {"C11": 84.0, "C12": 30.8, "C13": 32.8, "C22": 137, "C23": 73.2, "C33": 146, "C44": 48.4, "C55": 29.8, "C66": 29.8}, "density_g_per_cm3": 3.29, "hydrostatic_bulk_modulus_GPa": 62.6, "bulk_modulus_bounds_GPa": [62.6, 71.2], "shear_modulus_bounds_GPa": [34.8, 36.9], "universal_anisotropy_index": 0.45, "bulk_over_shear_modulus": 1.86, "young_moduli_along_x_y_z_GPa": [74.6, 97.6, 103], "linear_compressibilities_along_x_y_z_per_TPa": [9.44, 3.61, 2.92], "longitudinal_sound_speed_km_per_s": 5.9, "transverse_sound_speed_km_per_s": 3.3, "mean_sound_speed_km_per_s": 3.67, "debye_temperature_K": 436, "minimum_lattice_thermal_conductivity_W_per_m_K": 1.1}, "ground_state": {"method": "r²SCAN", "program": "dft", "energy_above_hull_meV_per_atom": 0, "magnetic_order": "none"}, "run_times": {"this_property": ["r²SCAN relaxation in a fixed cell for the elastic constants, 7 runs (68 atoms, 24 k-points): from 50 s (5 steps) to 98 s (8 steps) on 16 vCPUs, summing to 8.7 min."]}}